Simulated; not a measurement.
{"material": "amorphous SiO₂/largely crystalline HfO₂ with an oxide layer of 75% Al and 25% Ti", "family": "dipole layers between amorphous silica and largely crystalline hafnia", "design": {"dopant": "Al", "codopant": "Ti", "share": 25}, "added_cations_1e14_per_cm2": {"Al": 5.44, "Ti": 1.81}, "method": "Learned potentials made this structure. NEP89 quenched the two films, and PET-MAD relaxed them, and then, with every mass set to 25 u, melted the middle of the stack at 5000 K, held it at 3200 K for 4.5 ps, cooled it to 1400 K in 9 ps and then to 100 K, and relaxed it. r²SCAN at 500 eV (PAW, Γ point, dipole correction) then relaxed it for up to 12 steps, towards 0.12 eV/Å. Atoms tagged 0 stayed where the potentials put them, and those tagged 2 moved as one body. The undoped stacks' and crystalline oxides' values were calculated beforehand in the DFT code, with the same PAW files. A threshold shift is the vacuum step of a blank, which is the same stack with a layer of HfO₂, less this stack's.", "check_against_measurements": "This method missed its check: for six elements, differences between mean shifts were 0.32 V off, where 0.25 was allowed and predicting no change gives 0.44. That supports a large change's direction, and not its size. The other quantities are unchecked. Measured with Al alone, in other stacks: +40 mV for each 10¹⁴/cm² (Suarez-Segovia et al., IEEE Electron Device Letters), and +0.12 V for 0.56 nm of its oxide (Zheng et al., IEEE Transactions on Electron Devices, 2022). Measured with Ti alone, in other stacks: about +0.25 V for 1 nm of its oxide (Maeng et al., Applied Physics Letters 96, 082905, 2010).", "limits": "There is no silicon channel, gate metal or fixed charge, and the layer was put at the interface by hand. The potentials have no explicit long-range electrostatics. PET-MAD's energies favour large dipoles more than r²SCAN's do, so it probably exaggerates differences between layers. The slab's free faces can set its gap. The melt's height is fixed by an assumed volume for each oxide, which the added thickness mostly repeats.", "note": "This is one small glass. Its step scatters from glass to glass by 0.6 to 1.2 V, depending on the layer, so only the mean of many is a prediction. A state's shares are as the DFT code divides it among the atoms, and another division would give other shares.", "zero_of_the_shifts": "The blank only adds HfO₂ to HfO₂, which should shift nothing, yet its vacuum step lies 0.26 ± 0.05 V from that of the stack with no layer, for an unknown cause. So the zero of these shifts is unsure by about that much, and those from the blank were mostly more negative than the measured ones.", "threshold_shift_of_all_cells_V": {"mean": 0.167, "standard_error": 0.069, "cells": 128, "mean_from_the_stack_with_no_layer": 0.431}, "r2SCAN": {"vacuum_step_hafnia_less_silica_eV": -1.812, "slab_gap_eV": 3.555, "highest_filled_state_shares": {"O": 0.94, "Si": 0.02, "Hf": 0.02, "Ti": 0.0, "Al": 0.02}, "lowest_empty_state_shares": {"O": 0.2, "Si": 0.01, "Hf": 0.02, "Ti": 0.76, "Al": 0.01}, "threshold_shift_V": 1.265, "largest_force_left_eV_per_angstrom": 0.038, "dopants": {"Al": {"effective_coordination_number": 4.19, "oxygen_bond_angstrom": 1.797, "share_of_its_oxygens_on_Si": 0.32, "share_of_its_oxygens_on_Hf": 0.59}, "Ti": {"effective_coordination_number": 4.04, "oxygen_bond_angstrom": 1.831, "share_of_its_oxygens_on_Si": 0.38, "share_of_its_oxygens_on_Hf": 0.38}}, "Si_O_Si_bridges": 41, "oxygens_on_one_Si": 14, "O_O_bonds": 0}, "structure_from_the_learned_potentials": {"cell_angstrom": [10.5, 10.5, 29.0], "elements": "O O Si Si O O O O O Si O O O Si Si Si O O Si O Si O O Si O Si O Si O O O O O O O Si Si O Si O Si Si Si O O O Si Si O Si O O O O Si O O Si O O O O O O Si O O O O O Si O Hf O O O O Hf Hf Hf O O O O O Hf O Hf O Hf O O O O Hf Hf O O Hf O O O Hf Hf Hf O O O O Hf O O Hf O O Hf Hf O O O O O O O O Hf O Hf O O O O Hf O O O Hf Hf O Hf O O Hf O O O Ti Al O Al Al O O O O O Al O O O O Ti Al Al O", "tags": "010111000101001111101011001110110110000000100001010000011011101101010011221212221111212121112222121211121222112221121122122111121112122122211212111111111111111111111", "positions_angstrom": [[4.548, 9.423, 6.474], [9.868, 3.479, 9.541], [1.286, 8.733, 9.083], [0.362, 2.272, 10.026], [1.99, 1.242, 13.036], [3.789, 1.751, 11.064], [8.358, 1.677, 8.644], [8.595, 7.397, 7.938], [8.01, 4.345, 7.749], [4.828, 5.578, 10.261], [7.079, 8.586, 5.985], [10.074, 1.076, 10.789], [4.397, 6.359, 8.861], [4.321, 5.8, 7.365], [3.309, 8.391, 14.439], [1.956, 0.557, 14.523], [9.181, 9.08, 10.038], [8.352, 6.828, 15.9], [7.569, 6.625, 11.769], [0.946, 1.65, 8.626], [9.345, 7.56, 9.401], [2.76, 8.645, 8.396], [5.978, 1.442, 9.882], [7.404, 2.301, 14.535], [8.089, 6.135, 5.758], [7.242, 4.876, 6.405], [3.824, 3.642, 19.814], [4.638, 2.372, 9.841], [2.103, 9.422, 14.365], [6.336, 0.711, 5.502], [4.692, 5.333, 14.157], [3.51, 5.66, 11.189], [6.229, 2.314, 7.542], [7.77, 8.127, 12.528], [3.468, 3.472, 12.892], [0.662, 1.818, 7.016], [0.393, 9.435, 6.408], [3.767, 2.085, 8.476], [6.037, 2.273, 5.944], [2.039, 2.406, 6.44], [8.977, 3.139, 8.213], [6.831, 1.205, 8.542], [10.21, 9.984, 10.935], [0.237, 0.528, 6.11], [6.647, 10.227, 7.921], [4.456, 2.57, 5.803], [3.451, 2.866, 7.059], [9.077, 8.644, 13.387], [1.895, 8.942, 5.967], [2.638, 2.326, 12.039], [9.952, 2.892, 6.931], [6.951, 3.549, 5.433], [3.434, 4.455, 7.341], [9.718, 8.455, 5.815], [8.378, 7.651, 6.35], [5.048, 3.96, 9.98], [1.47, 2.889, 11.046], [3.227, 8.516, 6.822], [9.993, 9.597, 12.481], [9.947, 4.723, 15.166], [0.674, 0.834, 15.403], [3.613, 6.975, 6.494], [6.512, 1.074, 15.174], [6.112, 6.267, 11.047], [6.135, 9.835, 6.424], [8.638, 6.6, 10.51], [0.512, 7.299, 9.26], [9.816, 7.297, 13.964], [0.296, 9.447, 8.022], [5.799, 5.492, 6.798], [4.915, 8.378, 16.259], [1.23, 9.56, 10.466], [1.431, 0.102, 22.038], [5.266, 8.857, 21.559], [9.102, 7.161, 19.603], [0.062, 0.106, 23.511], [1.137, 7.086, 19.767], [9.268, 1.852, 23.138], [1.43, 7.103, 22.037], [9.268, 8.851, 23.141], [8.456, 5.298, 18.104], [6.53, 2.954, 13.332], [3.876, 0.166, 19.441], [9.494, 8.45, 17.497], [5.311, 7.106, 23.517], [7.805, 7.235, 17.861], [8.123, 0.102, 23.566], [5.167, 5.226, 19.462], [2.543, 1.852, 21.754], [10.068, 5.273, 19.405], [0.886, 7.065, 16.149], [3.312, 0.982, 15.263], [0.063, 7.105, 23.511], [8.122, 3.603, 23.565], [4.015, 8.851, 23.142], [6.679, 7.103, 22.043], [4.917, 3.228, 15.525], [0.015, 5.358, 21.554], [4.925, 1.243, 16.277], [7.791, 1.853, 21.754], [4.847, 8.934, 14.714], [3.407, 7.576, 16.005], [4.54, 5.079, 16.225], [1.43, 3.603, 22.037], [5.284, 9.012, 19.359], [8.122, 7.102, 23.567], [5.311, 0.104, 23.515], [7.791, 5.354, 21.754], [0.945, 5.213, 17.923], [5.068, 1.92, 19.489], [7.793, 8.852, 21.755], [5.311, 3.604, 23.517], [4.015, 5.352, 23.143], [5.941, 4.632, 17.631], [1.071, 3.602, 19.916], [4.016, 1.851, 23.144], [7.654, 3.445, 17.681], [6.272, 7.021, 19.706], [0.016, 8.857, 21.554], [5.265, 5.357, 21.56], [3.762, 7.858, 18.939], [0.062, 3.604, 23.509], [2.87, 3.603, 23.565], [3.951, 2.257, 17.779], [1.482, 1.687, 18.179], [10.382, 1.727, 19.447], [6.434, 3.61, 19.882], [6.68, 0.102, 22.043], [6.435, 0.259, 19.953], [9.164, 3.248, 19.12], [9.146, 0.062, 19.507], [2.87, 0.102, 23.566], [2.158, 7.159, 17.987], [0.015, 1.857, 21.552], [2.544, 8.853, 21.751], [1.132, 0.026, 20.015], [9.267, 5.352, 23.139], [6.679, 3.603, 22.043], [5.264, 1.858, 21.559], [2.418, 3.601, 18.294], [3.283, 7.453, 13.177], [2.87, 7.102, 23.564], [10.318, 8.824, 19.371], [2.543, 5.353, 21.752], [9.114, 9.415, 14.905], [7.054, 9.122, 18.206], [3.214, 5.65, 12.972], [9.819, 7.926, 15.809], [7.871, 5.603, 12.98], [8.779, 5.833, 14.446], [9.455, 0.681, 15.503], [8.822, 1.657, 14.211], [4.823, 9.709, 17.178], [8.865, 1.079, 17.176], [2.581, 4.317, 16.21], [3.598, 5.504, 18.101], [7.714, 0.279, 18.403], [1.672, 5.398, 13.823], [5.809, 7.13, 16.73], [1.531, 9.127, 18.014], [7.644, 3.443, 15.733], [1.051, 5.283, 15.541], [5.004, 3.563, 13.789], [2.286, 0.109, 18.668], [6.472, 1.664, 17.941]]}, "structure_after_r2SCAN": {"cell_angstrom": [10.5, 10.5, 29.0], "elements": "O O Si Si O O O O O Si O O O Si Si Si O O Si O Si O O Si O Si O Si O O O O O O O Si Si O Si O Si Si Si O O O Si Si O Si O O O O Si O O Si O O O O O O Si O O O O O Si O Hf O O O O Hf Hf Hf O O O O O Hf O Hf O Hf O O O O Hf Hf O O Hf O O O Hf Hf Hf O O O O Hf O O Hf O O Hf Hf O O O O O O O O Hf O Hf O O O O Hf O O O Hf Hf O Hf O O Hf O O O Ti Al O Al Al O O O O O Al O O O O Ti Al Al O", "tags": "010111000101001111101011001110110110000000100001010000011011101101010011221212221111212121112222121211121222112221121122122111121112122122211212111111111111111111111", "positions_angstrom": [[4.548, 9.423, 6.474], [9.839, 3.484, 9.544], [1.286, 8.733, 9.083], [0.306, 2.254, 10.004], [1.824, 1.154, 12.906], [3.741, 1.737, 11.067], [8.358, 1.677, 8.644], [8.595, 7.397, 7.938], [8.01, 4.345, 7.749], [4.764, 5.533, 10.226], [7.079, 8.586, 5.985], [10.026, 1.054, 10.769], [4.397, 6.359, 8.861], [4.321, 5.8, 7.365], [3.013, 8.336, 14.269], [1.647, 0.478, 14.385], [9.158, 9.06, 10.008], [8.041, 6.746, 15.764], [7.467, 6.591, 11.66], [0.946, 1.65, 8.626], [9.342, 7.542, 9.388], [2.76, 8.645, 8.396], [5.966, 1.428, 9.88], [7.088, 2.245, 14.382], [8.089, 6.135, 5.758], [7.242, 4.876, 6.405], [3.411, 3.586, 19.7], [4.619, 2.344, 9.849], [1.792, 9.347, 14.225], [6.336, 0.711, 5.502], [4.42, 5.349, 14.06], [3.403, 5.57, 11.097], [6.229, 2.314, 7.542], [7.611, 8.096, 12.402], [3.228, 3.448, 12.874], [0.662, 1.818, 7.016], [0.393, 9.435, 6.408], [3.767, 2.085, 8.476], [6.037, 2.273, 5.944], [2.039, 2.406, 6.44], [8.977, 3.139, 8.213], [6.831, 1.205, 8.542], [10.168, 9.963, 10.917], [0.237, 0.528, 6.11], [6.647, 10.227, 7.921], [4.456, 2.57, 5.803], [3.451, 2.866, 7.059], [8.89, 8.605, 13.282], [1.895, 8.942, 5.967], [2.525, 2.273, 11.984], [9.952, 2.892, 6.931], [6.951, 3.549, 5.433], [3.434, 4.455, 7.341], [9.718, 8.455, 5.815], [8.378, 7.651, 6.35], [5.029, 3.928, 9.977], [1.408, 2.891, 10.995], [3.227, 8.516, 6.822], [9.879, 9.552, 12.45], [9.67, 4.628, 15.032], [0.329, 0.767, 15.2], [3.613, 6.975, 6.494], [6.123, 1.053, 14.978], [6.014, 6.268, 10.972], [6.135, 9.835, 6.424], [8.599, 6.569, 10.464], [0.512, 7.299, 9.26], [9.584, 7.243, 13.887], [0.296, 9.447, 8.022], [5.799, 5.492, 6.798], [4.576, 8.333, 16.113], [1.2, 9.549, 10.476], [0.988, 0.033, 21.903], [4.822, 8.787, 21.424], [8.708, 7.094, 19.469], [-0.381, 0.037, 23.376], [0.741, 7.024, 19.647], [8.825, 1.782, 23.004], [0.987, 7.033, 21.902], [8.825, 8.781, 23.006], [8.075, 5.23, 17.976], [6.258, 2.966, 13.19], [3.48, 0.114, 19.278], [9.123, 8.379, 17.371], [4.868, 7.036, 23.382], [7.438, 7.163, 17.71], [7.679, 0.032, 23.432], [4.773, 5.162, 19.334], [2.1, 1.783, 21.62], [9.678, 5.2, 19.266], [0.564, 7.006, 16.047], [2.949, 0.902, 15.213], [-0.38, 7.036, 23.377], [7.679, 3.533, 23.43], [3.572, 8.782, 23.007], [6.236, 7.033, 21.908], [4.6, 3.219, 15.42], [-0.428, 5.289, 21.419], [4.587, 1.221, 16.148], [7.348, 1.783, 21.62], [4.536, 8.897, 14.571], [3.091, 7.501, 15.823], [4.179, 5.068, 16.115], [0.987, 3.533, 21.903], [4.905, 8.949, 19.212], [7.679, 7.032, 23.433], [4.868, 0.035, 23.381], [7.348, 5.284, 21.619], [0.573, 5.154, 17.816], [4.673, 1.86, 19.352], [7.35, 8.782, 21.62], [4.868, 3.535, 23.382], [3.572, 5.282, 23.008], [5.572, 4.592, 17.506], [0.656, 3.526, 19.783], [3.572, 1.782, 23.009], [7.268, 3.393, 17.542], [5.863, 6.95, 19.59], [-0.427, 8.787, 21.42], [4.822, 5.288, 21.425], [3.38, 7.826, 18.77], [-0.381, 3.534, 23.375], [2.427, 3.534, 23.43], [3.598, 2.253, 17.641], [1.112, 1.622, 18.05], [9.995, 1.662, 19.308], [6.024, 3.538, 19.751], [6.237, 0.032, 21.909], [6.031, 0.204, 19.81], [8.766, 3.164, 18.963], [8.749, 0.006, 19.368], [2.427, 0.033, 23.431], [1.768, 7.092, 17.874], [-0.428, 1.788, 21.418], [2.101, 8.783, 21.616], [0.734, -0.037, 19.876], [8.824, 5.283, 23.005], [6.236, 3.533, 21.908], [4.821, 1.788, 21.424], [2.038, 3.542, 18.17], [3.011, 7.428, 12.983], [2.426, 7.033, 23.43], [9.912, 8.761, 19.24], [2.1, 5.283, 21.618], [8.806, 9.347, 14.793], [6.693, 9.044, 18.091], [2.965, 5.619, 12.84], [9.501, 7.861, 15.706], [7.705, 5.535, 12.848], [8.529, 5.768, 14.336], [9.116, 0.606, 15.359], [8.48, 1.559, 14.057], [4.489, 9.656, 17.037], [8.49, 0.973, 17.012], [2.236, 4.268, 16.088], [3.224, 5.462, 17.983], [7.338, 0.209, 18.244], [1.391, 5.402, 13.674], [5.463, 7.084, 16.604], [1.135, 9.056, 17.89], [7.339, 3.369, 15.599], [0.764, 5.243, 15.368], [4.767, 3.589, 13.709], [1.889, 0.036, 18.529], [6.103, 1.599, 17.8]]}, "run_times": ["melt and quench of 2 cells with the learned potential PET-MAD, 64 runs (165 atoms): 2,324 to 6,083 s each on 4 vCPUs (AMD EPYC, Intel Xeon).", "r²SCAN relaxation, 128 runs (165 atoms): 109 to 715 s each on 16 vCPUs (AMD EPYC, Intel Xeon).", "HSE06 single point, 4 runs (165 atoms): 461 to 932 s each on 16 vCPUs (AMD EPYC, Intel Xeon)."]}